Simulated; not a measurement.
{"formula": "CaPd", "space_group": "Pm-3m", "property": "surface energy and work function", "of": {"face": "(1 0 0)", "termination": "half a plane of Ca, with Pd at 1.75 Å beneath it as cut"}, "method": {"name": "r²SCAN on a slab", "program": "dft", "known_error": "In our r²SCAN tests, work functions were 0.2 eV too low on average and up to 0.7 (37 faces of 16 crystals), and five elements' mean surface energies within 21% of measurement; compounds' are untested."}, "notes": ["The surface stress is rough: in our test on one face of a metal, it went from 0.8 to 1.9 N/m with the mesh and the thickness.", "The cut leaves half of one plane on each side, and a face that ends in a whole plane can have very different values.", "The cut breaks 32.6 Ca–Pd (3.03 Å), 16.3 Ca–Ca (3.50 Å) and 8.1 Pd–Pd (3.50 Å) bonds per nm², for the two new faces together.", "The slab is bare and stoichiometric. A learned potential (PET-OMat) chose its cut and starting positions, from which r²SCAN relaxed it. A reconstruction may have been missed, and no other thickness was tried.", "The remaining notes are on the crystal's structure and ground state.", "A real form can lie above another if it is made at high pressure or temperature. DFT can also misrank two forms, as r²SCAN puts rutile above anatase, and hcp Co above bcc."], "structure": {"cell": {"a": 3.504}, "sites": [["Ca", "1a", 0, 0, 0], ["Pd", "1b", 0.5, 0.5, 0.5]], "relaxed_in": "r²SCAN", "starting_structure": "a calculated one from the Materials Project", "slab": {"atoms": 16, "thickness_A": 14.0, "surface_cell": {"a": 3.5, "b": 7.01, "gamma": 90.0}}}, "values": {"surface_energy_J_per_m2": 1.23, "work_function_eV": 2.3, "tensile_surface_stress_averaged_over_directions_N_per_m": -1.3, "outer_atoms_move_out_from_slab_middle_A": {"Ca": -0.31}}, "ground_state": {"method": "r²SCAN", "program": "dft", "energy_above_hull_meV_per_atom": 11, "magnetic_order": "none"}, "notes_on_the_results": {"notes": ["Another cut of this face gives 1.33 J/m², as the mean of its two sides.", "Another cut of this face gives 1.16 J/m².", "The remaining notes are on the crystal's structure and ground state.", "The crystal lies 11 meV per atom above another structure of this formula, one built by analogy with a form of EuPd, in space group Cmcm."]}, "run_times": {"this_property": ["The learned potential PET-OMat, first guess at the structure, which DFT may not use (2 atoms): 9 s on 4 vCPUs (Intel Xeon).", "The learned potential PET-OMat, screening and relaxations of candidate slabs, 3 runs (at most 112 atoms): from 17 s (1 face) to 43 s (7 faces) on 16 vCPUs (Intel Xeon), summing to 83 s.", "r²SCAN relaxation in a fixed cell (12 atoms, 88 k-points, cell with vacuum, 4 steps): 29 s on 4 vCPUs (Intel Xeon 6975P-C).", "r²SCAN relaxation in a fixed cell (32 atoms, 40 k-points, cell with vacuum, 4 steps): 45 s on 16 vCPUs (AMD EPYC).", "r²SCAN single point, 4 runs: from 13 s (2 atoms, 4,752 k-points) to 2.3 min (32 atoms, 77 k-points, cell with vacuum) on 4 vCPUs, summing to 3.6 min.", "r²SCAN relaxation in a fixed cell (8 atoms, 121 k-points, cell with vacuum, 4 steps): 23 s on 4 vCPUs (AMD EPYC).", "r²SCAN relaxation in a fixed cell, 4 runs (cell with vacuum): from 10 s (16 atoms, 64 k-points, 4 steps) to 50 s (32 atoms, 40 k-points, 4 steps) on 16 vCPUs (AMD EPYC), summing to 98 s.", "r²SCAN single point, 6 runs: from 10 s (2 atoms, 3,993 k-points) to 33 s (8 atoms, 256 k-points, cell with vacuum) on 4 vCPUs (AMD EPYC), summing to 2.1 min.", "r²SCAN single point, 3 runs (cell with vacuum): from 14 s (16 atoms, 121 k-points) to 48 s (32 atoms, 77 k-points) on 16 vCPUs (AMD EPYC), summing to 85 s.", "Together these used 1.8 vCPU-hours.", "These runs were for 7 cuts of its faces together."]}}